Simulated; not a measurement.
{"material": "amorphous Si₅₈B₄₂ oxynitride with 36% N", "nominal_atomic_percent": {"B": 16.69, "N": 21.7, "O": 38.57, "Si": 23.04}, "how_its_cells_were_made": "The learned potential PET-MAD-S 1.6 cooled 6 melts of about 99 atoms (starting temperature 3700 to 4300 K) at 100 to 120 K/ps, with its pressure corrected to DFT's, to 45% of their starting temperature, and then to 300 K in a few ps. VASP, in r²SCAN+rVV10 without spin, then relaxed each glass's atoms and volume at 0 K. Springs kept the hot anions from pairing. So fast a quench leaves more disorder than a real glass has, and the composition may really crystallise or unmix.", "caution": "Some of these results are doubtful; see the notes after them.", "cell": "Number 6 of 6. One cell's values scatter about the glass's.", "atoms_in_the_cell": {"B": 16, "N": 22, "O": 39, "Si": 24}, "structure": {"method": "A learned potential's quench, last relaxed in r²SCAN+rVV10 by our DFT code.", "cubic_cell_side_angstrom": 10.973, "positions_angstrom": {"B": [[9.41, 1.22, 7.87], [3.07, 10.64, 4.45], [4.45, 7.87, 10.9], [4.68, 4.58, 3.61], [9.13, 3.81, 10.05], [5.12, 7.96, 6.22], [2.67, 1.64, 5.94], [0.9, 3.96, 2.44], [6.56, 8.32, 4.09], [7.66, 2.01, 9.6], [6.85, 1.52, 0.94], [2.87, 8.63, 2.08], [2.94, 4.29, 10.4], [5.54, 10.57, 4.09], [4.92, 5.67, 9.81], [5.1, 6.35, 4.33]], "N": [[4.12, 8.54, 9.68], [0.81, 5.21, 3.13], [5.05, 6.53, 0.01], [2.55, 1.07, 4.6], [2.23, 9.67, 5.1], [2.62, 10.31, 8.22], [6.97, 1.9, 2.16], [0.24, 6.72, 0.86], [6.05, 7.82, 7.36], [8.08, 1.14, 8.52], [3.94, 8.16, 1.29], [6.88, 1.18, 10.54], [1.76, 2.87, 2.57], [4.76, 5.95, 2.99], [5.42, 10.62, 8.4], [3.96, 8.61, 6.83], [9.81, 2.15, 6.78], [5.52, 7.62, 4.85], [0.7, 8.91, 6.79], [5.06, 5.05, 5.0], [10.91, 2.19, 4.55], [4.47, 3.36, 3.08]], "O": [[5.84, 5.55, 8.84], [3.75, 4.99, 9.59], [3.44, 3.5, 0.42], [2.11, 7.64, 2.75], [10.21, 2.96, 9.92], [6.56, 9.67, 3.95], [2.6, 10.48, 10.85], [8.08, 6.87, 8.72], [1.75, 2.51, 6.51], [8.94, 5.79, 2.05], [7.61, 7.66, 3.46], [10.96, 9.4, 1.09], [4.25, 10.16, 4.0], [2.29, 9.84, 2.3], [7.9, 3.34, 9.79], [9.32, 5.07, 10.55], [3.65, 1.48, 9.52], [5.78, 0.88, 4.37], [3.73, 1.23, 6.76], [3.6, 1.3, 1.37], [7.58, 5.1, 4.09], [9.94, 10.65, 5.67], [1.34, 1.74, 10.92], [1.18, 6.98, 5.11], [1.38, 8.4, 9.99], [1.6, 4.22, 10.04], [2.73, 5.73, 1.24], [0.44, 0.48, 2.73], [0.06, 4.0, 1.2], [8.39, 1.19, 4.28], [0.05, 8.99, 3.71], [9.76, 6.42, 4.49], [9.74, 8.23, 10.08], [0.21, 4.57, 5.84], [9.11, 8.95, 7.54], [6.84, 3.0, 5.06], [7.21, 5.3, 6.68], [10.31, 0.18, 8.16], [7.49, 9.45, 9.53]], "Si": [[3.9, 0.53, 8.21], [2.61, 9.4, 9.69], [2.86, 1.09, 10.92], [2.42, 9.38, 6.78], [1.22, 1.61, 3.61], [8.46, 6.29, 3.54], [6.65, 4.57, 5.31], [0.23, 2.95, 6.06], [8.6, 8.38, 8.95], [0.25, 5.74, 4.71], [4.22, 6.45, 1.51], [0.63, 3.14, 10.71], [0.65, 9.89, 2.48], [10.04, 5.51, 0.94], [6.81, 6.36, 7.84], [4.97, 8.89, 8.22], [9.65, 1.24, 5.24], [0.09, 8.22, 10.97], [6.96, 1.86, 3.87], [1.47, 6.37, 2.02], [0.92, 8.6, 5.04], [6.93, 10.95, 9.21], [10.34, 9.91, 7.08], [3.45, 2.84, 1.95]]}}, "density": {"method": "The volume that VASP's r²SCAN+rVV10 gave after the learned potential's quench.", "known_error": "It was 4% from the measured density (root mean square) in 45 oxide glasses and dense films.", "g_per_cm3": 2.24}, "thermal_conductivity": {"method": "Calculated by the harmonic theory of Allen and Feldman, in r²SCAN+rVV10 without spin, by our plane-wave PAW DFT code. That relaxed the cell's atoms again at its volume, to 0.003 eV/Å, and found its force constants by perturbation theory, at 500 eV and Γ. They were interpolated to 4×4×4 wavevectors, with the long-ranged forces of the Born charges. A mode's diffusivity sums its couplings to the others by the heat flux, and we gave that sum's delta function a Gaussian's standard deviation of 1.9 meV, which is four spacings of the lower half of the modes. The modes have Bose–Einstein statistics, and the structure is frozen at every temperature. Anharmonicity, the long free paths of sound waves, any electrons' heat and a film's interfaces are left out.", "known_error": "It usually reads low, and it failed its check on films. For about 55 bulk oxide glasses at room temperature, it gave a median 0.8 of the measured value, and 0.65 to 1.1 for eight in ten. About a quarter of those were measured as diffusivities, which we multiplied by our own heat capacities. For 19 oxide and nitride films the median was 0.8 too, but that range was 0.5 to 1.6, and it predicted the changes between one laboratory's films no better than assuming none. In–Zn and In–Ga–Zn oxides read 0.45 to 0.75, and no oxide of Hf or Zr could be checked. Other temperatures are nearly unchecked, and the cold values can be much lower still, as Si₃N₄'s was at 100 K.", "at_300_k_w_per_m_k": 0.878, "along_x_y_and_z_at_300_k_w_per_m_k": [0.811, 0.899, 0.926], "by_temperature_w_per_m_k": {"100 K": 0.382, "150 K": 0.563, "200 K": 0.697, "250 K": 0.8, "300 K": 0.878, "400 K": 0.99, "500 K": 1.06, "600 K": 1.11}}, "dielectric_response": {"method": "Perturbation theory in r²SCAN+rVV10 by our DFT code, on a shifted 2×2×2 mesh, with the ions' part from the harmonic modes at Γ. One soft mode can dominate that part in a cell.", "known_error": "These weren't themselves checked against measurements. In 356 oxide cells both constants were a median 2% above those of a method in VASP, whose static constant erred by about 25% against measured oxides. That one was 1.6 to 1.8 times too high for five of nine films with much La or Zr, and only 0.4 to 0.6 of the four highest measured constants, those of Nb₂O₅, SrTa₂O₆, LaLuO₃ and a bismuth borate.", "electronic_dielectric_constant": 2.61, "static_dielectric_constant": 4.66, "mean_born_charges_e": {"B": 2.09, "N": -2.01, "O": -1.69, "Si": 3.2}}, "notes_on_the_results": {"caution": ["In this cell, as last relaxed in r²SCAN+rVV10 by our DFT code, boron has only two neighbours within 2 Å at 1 of 16 sites. The learned potential's fast quench often leaves such atoms, which a real glass needn't have. In r²SCAN+rVV10, cells with them typically have a harmonic mode at 1,800 to 2,100 cm⁻¹, which cells without them lack."]}, "run_times": ["r²SCAN+rVV10 relaxation, perturbation theory with a field and Allen–Feldman sums in our DFT code (101 atoms): 348 s on 16 vCPUs (AMD EPYC)."]}